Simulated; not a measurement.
{"formula": "KTiVF6", "space_group": "C2/c", "property": "refractive index and optical absorption", "method": {"name": "r²SCAN+U by independent particles, moved to HSE06's gap, without excitons, local fields, phonons or spin–orbit coupling", "program": "dft", "known_error": "We have no test on magnets, and in our tests on 54 other crystals with direct gaps over 1.2 eV, it missed the refractive index measured below the gap by 3% on average."}, "notes": ["In a magnet one shift for all transitions is crude, and those within an ion's own shell, which colour many such crystals, are missing.", "The onsets share the error of HSE06's gap. In our tests on 44 magnetic insulators of 3d metals, HSE06 missed the measured gap, mostly an edge of absorption, by 0.7 eV on average, and was usually too wide.", "The remaining notes are on the crystal's structure and ground state.", "The crystal's structure is within 0.1 Å of space group P-31c.", "In our tests on five chlorides and bromides, the gap in r²SCAN with a U was up to 1.5 eV too narrow. We have tested no fluoride, whose gap may be several eV too narrow.", "r²SCAN+U can choose the wrong magnetic order, or give one to a crystal that really has none.", "With a U, an order of the d orbitals can distort a crystal far more than it really does."], "structure": {"cell": {"a": 5.47, "b": 9.54, "c": 11.116, "beta": 90}, "sites": [["K", "4a", 0, 0, 0], ["Ti", "4e", 0, 0.334, 0.25], ["V", "4e", 0, 0.6678, 0.25], ["F", "8f", 0.1296, 0.4932, 0.1552], ["F", "8f", 0.171, 0.1884, 0.1553], ["F", "8f", 0.192, 0.1824, 0.6526]], "relaxed_in": "r²SCAN+U (U = 1.4 eV on Ti and 1 eV on V)", "starting_structure": "a calculated one from the Alexandria database"}, "values": {"refractive_index_at_long_wavelengths": 1.45, "electronic_permittivity": 2.1, "refractive_index_at_589_nm": 1.47, "refractive_index_at_589_nm_by_polarisation": {"nearly perpendicular to the ab plane": 1.44, "along b": 1.47, "at 4° from a": 1.49}, "birefringence_at_long_wavelengths": 0.034, "birefringence_at_589_nm": 0.053, "abbe_number": 18, "onset_of_direct_absorption_at_1_per_μm_eV": 2.86, "onset_above_band_gap_eV": 0.02, "onset_of_direct_absorption_at_10_per_μm_eV": 2.91, "direct_absorption_at_589_nm_per_μm": 0, "efficiency_of_an_ideal_solar_cell_0.5_μm_thick_by_direct_absorption_percent": 2.1}, "ground_state": {"method": "r²SCAN+U", "program": "dft", "energy_above_hull_meV_per_atom": 44, "magnetic_order": "antiferromagnetic"}, "notes_on_the_results": {"notes": ["Every transition is moved up by 1.26 eV, which makes the least direct gap 2.86 eV, as in HSE06. That is also its band gap, to within 0.02 eV.", "The transition across r²SCAN+U's least direct gap is forbidden or nearly so: its Kane energy 2|p|²/m is under 0.01 eV. No transition at that point up to 3.0 eV higher has a mean Kane energy of 1 eV. But absorption is strong just above that gap, so the transition across the least direct gap doesn't describe the edge.", "Some polarisation reaches 1 per μm at 2.86 eV, and each has done so by 6.12 eV. But they don't all reach it at once until 8.03 eV.", "Up to 10 eV, the mean ε₂, smoothed by 0.1 eV, has peaks of 0.14 at 4.7 eV, 0.94 at 8.7 eV and 0.95 at 9.3 eV.", "Sunlight (AM1.5G) offers 2.8 mA/cm² above the band gap of 2.84 eV, of which a film 500 nm thick on a mirror, with no reflection at its front, absorbs 0.9. With only the radiative loss of a perfect absorber with that gap, a film's efficiency would be 2.1%.", "The remaining notes are on the crystal's structure and ground state.", "The crystal's relaxation began in space group P-31c with 18 atoms in the primitive cell, and didn't keep that symmetry."]}, "run_times": {"this_property": ["HSE06 single point with band energies (36 atoms, 16 k-points, bands at 4 k-points, spin-polarised): 1.9 min on 32 vCPUs (AMD EPYC).", "r²SCAN+U single point with independent-particle optics (36 atoms, 64 k-points, 311 bands, k·p interpolation between the k-points, spin-polarised): 4.8 min on 16 vCPUs (Intel Xeon).", "r²SCAN+U single point with independent-particle optics (36 atoms, 64 k-points, 1 k-point for the optics, 93 empty bands, spin-polarised): 80 s on 16 vCPUs (Intel Xeon).", "Together these used 2.6 vCPU-hours."]}}